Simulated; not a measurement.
{"formula": "LuYO2(O2)", "space_group": "Cm", "property": "surface energy and band edges", "of": {"face": "(0 0 1)", "terminations": ["O, with Lu at 0.47 Å beneath it as cut", "O, with Y at 0.53 Å beneath it as cut"]}, "method": {"name": "r²SCAN on a slab", "program": "dft"}, "notes": ["The cut breaks 8.1 Lu–O (2.24 Å) and 8.1 Y–O (2.30 Å) bonds per nm², for the two new faces together.", "The slab's two sides differ, so its energy and stress are their means, and any pair of numbers is in the order of the terminations.", "The slab is bare and stoichiometric. A learned potential (PET-OMat) chose its cut.", "The remaining notes are on the crystal's structure and ground state.", "The gap in r²SCAN is typically 20 to 30% too narrow, by our tests."], "caution": "Some of these results are doubtful; see the notes after them.", "structure": {"cell": {"a": 6.77, "b": 3.65, "c": 6.103, "beta": 96.04}, "sites": [["Lu", "2a", 0, 0, 0], ["Y", "2a", 0.3635, 0, 0.457], ["O", "2a", 0.0346, 0, 0.3693], ["O", "2a", 0.327, 0, 0.0773], ["O", "2a", 0.5872, 0, 0.7842], ["O", "2a", 0.7745, 0, 0.6817]], "relaxed_in": "r²SCAN", "starting_structure": "a calculated one from the Alexandria database", "slab": {"atoms": 24, "thickness_A": 24.3, "surface_cell": {"a": 3.65, "b": 3.85, "gamma": 118.3}}}, "values": {"mean_surface_energy_J_per_m2": null, "ionisation_energy_eV": null, "electron_affinity_eV": null}, "ground_state": {"method": "r²SCAN", "program": "dft", "energy_above_hull_meV_per_atom": 17, "magnetic_order": "none"}, "notes_on_the_results": {"notes": ["As cut, the slab has an electric field inside, from a polar cut or from charge that passes between its sides, and it wasn't relaxed. Another termination of this face needn't have one. Such a field tilts a slab's levels, and makes its energy depend on its thickness. So its figures are unreliable, and none is given as a value."], "on_the_method": {"known_error": "None applies, since it gives no value."}}, "run_times": {"this_property": ["The learned potential PET-OMat, first guess at the structure, which DFT may not use (6 atoms): 8 s on 4 vCPUs (AMD EPYC).", "The learned potential PET-OMat, screening and relaxations of candidate slabs, 5 runs (at most 128 atoms): from 51 s (1 face) to 4.9 min (14 faces) on 16 vCPUs (AMD EPYC), summing to 10 min.", "r²SCAN single point, 8 runs (cell with vacuum): from 21 s (42 atoms, 18 k-points) to 5.8 min (84 atoms, 72 k-points) on 16 vCPUs (AMD EPYC), summing to 11 min.", "r²SCAN single point, 5 runs: from 11 s (6 atoms, 192 k-points) to 51 s (30 atoms, 24 k-points, cell with vacuum) on 4 vCPUs (AMD EPYC), summing to 2.1 min.", "r²SCAN single point, 5 runs (6 atoms): from 6 s (162 k-points) to 2.1 min (2,700 k-points) on 4 vCPUs, summing to 2.7 min.", "r²SCAN single point (36 atoms, 12 k-points, cell with vacuum): 23 s on 16 vCPUs (AMD EPYC).", "r²SCAN single point, 2 runs: 5 s (30 atoms, 135 k-points, cell with vacuum) and 5 s (12 atoms, 1,440 k-points) on one H100 GPU.", "r²SCAN relaxation in a fixed cell, 3 runs (cell with vacuum): from 53 s (36 atoms, 9 k-points, 6 steps) to 3.6 min (30 atoms, 60 k-points, 5 steps) on 4 vCPUs (Intel Xeon), summing to 6.3 min.", "r²SCAN relaxation in a fixed cell, 2 runs (cell with vacuum): 32 s (54 atoms, 9 k-points, 6 steps) and 73 s (42 atoms, 60 k-points, 7 steps) on 16 vCPUs (AMD EPYC).", "r²SCAN single point with band energies (54 atoms, 12 k-points, bands at 20 k-points, cell with vacuum): 50 s on 16 vCPUs (AMD EPYC).", "r²SCAN single point with band energies, 2 runs (6 atoms, bands at 1 k-point): 6 s (75 k-points) and 7 s (108 k-points) on 4 vCPUs (AMD EPYC).", "HSE06 single point with band energies (6 atoms, 75 k-points, bands at 8 k-points): 11 s on 16 vCPUs (AMD EPYC).", "HSE06 single point, 2 runs (cell with vacuum): 37 s (36 atoms, 4 k-points) and 2.1 min (30 atoms, 24 k-points) on 16 vCPUs (AMD EPYC).", "Together these used 8.0 vCPU-hours and 10 s of an H100.", "These runs were for 6 cuts of its faces together."]}}